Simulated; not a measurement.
{"formula": "Li2YNpTe4", "space_group": "P2/m", "property": "refractive index and optical absorption", "method": {"name": "r²SCAN+rVV10 by independent particles, moved to HSE06's gap, without excitons, local fields, phonons or spin–orbit coupling", "program": "dft", "known_error": "We have no test on magnets, and in our tests on 54 other crystals with direct gaps over 1.2 eV, it missed the refractive index measured below the gap by 3% on average."}, "notes": ["In a magnet one shift for all transitions is crude, and those within an ion's own shell, which colour many such crystals, are missing. With Np, spin–orbit coupling could lower the edge by anything from almost nothing to about 1.2 eV, and no value from this spectrum is corrected for that. If p, d or f levels of Np and Te form a band edge, spin–orbit coupling mixes them, which can brighten a weak or forbidden transition, though not one that parity forbids, and can shrink the spread between polarisations. r²SCAN+rVV10 misplaces the f levels of Np, so the transitions from or to them are unreliable.", "Spin–orbit coupling, which is left out, splits a partly filled f shell, and may change the gap and this spectrum markedly.", "The onsets share the error of HSE06's gap. We have no test on such magnets, and in our tests on four magnetic dioxides of actinides HSE06 missed the measured gap by 0.3 eV on average.", "The remaining notes are on the crystal's structure and ground state.", "A partly filled 5f shell has several states in r²SCAN, and a calculation can end in one that is up to 0.1 eV per atom above the lowest, with another gap and another ranking of the magnetic orders.", "The ground state's moments on neptunium are the spins alone, without the orbital moments that spin–orbit coupling brings. The real moments on neptunium, and their order, may be quite different, or they may vanish.", "Spin–orbit coupling, which is left out, splits the 5f bands of neptunium, and may change the band gap markedly.", "With moments on an open 5f shell, the gap in r²SCAN+rVV10 was typically one to two thirds of HSE06's in our tests, both without spin–orbit coupling, which may narrow them.", "r²SCAN+rVV10 can choose the wrong magnetic order, or give one to a crystal that really has none."], "caution": "The crystal's structure or ground state is in some doubt; see the notes after the results.", "structure": {"cell": {"a": 7.468, "b": 4.38, "c": 7.582, "beta": 109.77}, "sites": [["Li", "1a", 0, 0, 0], ["Li", "1f", 0, 0.5, 0.5], ["Y", "1e", 0.5, 0.5, 0], ["Np", "1g", 0.5, 0, 0.5], ["Te", "2m", 0.2433, 0, 0.7534], ["Te", "2n", 0.2405, 0.5, 0.2413]], "relaxed_in": "r²SCAN+rVV10", "starting_structure": "a calculated one from the Alexandria database"}, "values": {"refractive_index_at_long_wavelengths": 2.81, "electronic_permittivity": 7.91, "refractive_index_at_589_nm": 3.12, "refractive_index_at_589_nm_by_polarisation": {"nearly perpendicular to the bc plane": 2.94, "along b": 3.17, "at 5° from c": 3.29}, "birefringence_at_long_wavelengths": 0.311, "birefringence_at_589_nm": 0.351, "abbe_number": null, "onset_of_direct_absorption_at_1_per_μm_eV": 1.29, "onset_above_band_gap_eV": 0.04, "onset_of_direct_absorption_at_10_per_μm_eV": 2.07, "direct_absorption_at_589_nm_per_μm": 12, "efficiency_of_an_ideal_solar_cell_0.5_μm_thick_by_direct_absorption_percent": 30.8}, "ground_state": {"method": "r²SCAN+rVV10", "program": "dft", "energy_above_hull_meV_per_atom": 0, "magnetic_order": "antiferromagnetic", "kind_of_order_is_decided_in_this_method": false}, "notes_on_the_results": {"notes": ["Every transition is moved up by 0.61 eV, which makes the least direct gap 1.26 eV, as in HSE06. That is also its band gap.", "The transition across r²SCAN+rVV10's least direct gap is weak: its Kane energy 2|p|²/m is 0.45 eV, as a mean over polarisations. The first transition at that point whose mean Kane energy is 1 eV or more lies 1.31 eV higher.", "Some polarisation reaches 1 per μm at 1.26 eV, and at 1.92 eV all of them do, a spread of 0.66 eV. The first polarisation lies along b and the last at 3° from a, 90° apart.", "Up to 8 eV, the mean ε₂, smoothed by 0.1 eV, has peaks of 3.1 at 2.1 eV, 9.3 at 3.6 eV and 11 at 6.0 eV.", "Light of 589 nm lies above the direct gap, so the index there is the real part of a complex one, which we haven't tested and which can change fast with the wavelength. The mean index doesn't rise from 656 nm to 486, where it is 3.20 and 3.08, so it has no Abbe number.", "Sunlight (AM1.5G) offers 37.3 mA/cm² above the band gap of 1.26 eV, of which a film 500 nm thick on a mirror, with no reflection at its front, absorbs 34.9. With only the radiative loss of a perfect absorber with that gap, a film's efficiency would be 30.8%.", "The remaining notes are on the crystal's structure and ground state.", "Its orders lie further apart than couplings of spins could put them, mostly by their fillings of the 5f orbitals, so the order is in doubt."]}, "run_times": {"this_property": ["HSE06 single point with band energies, 2 runs (16 atoms, 18 k-points, bands at 7 k-points, spin-polarised): 10 to 14 min each on 16 vCPUs.", "PBEsol+U single point, with its SCF unconverged (16 atoms, 6 k-points, spin-polarised): 1.8 min on 4 vCPUs (Intel Xeon).", "PBEsol+U single point, 2 runs (16 atoms, 6 k-points, spin-polarised): 15 s to 7.7 min each on 4 vCPUs (Intel Xeon).", "PBEsol+U search for the lowest filling of the orbitals (16 atoms, 6 k-points, spin-polarised, light settings): 1.9 min on 4 vCPUs (Intel Xeon).", "r²SCAN+rVV10 single point with independent-particle optics, 2 runs (16 atoms, 100 k-points, spin-polarised): 2.0 min (1 k-point for the optics, 60 empty bands) and 60 min (117 empty bands, k·p interpolation between the k-points) on 16 vCPUs.", "Together these used 24 vCPU-hours."]}}